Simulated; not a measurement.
{"formula": "BiRhS", "space_group": "P2_13", "property": "surface energy and band edges", "of": {"face": "(1 1 0)", "termination": "S, with Rh at 0.97 Å beneath it as cut"}, "method": {"name": "r²SCAN on a slab, with HSE06 for the band edges that are marked so", "program": "dft", "known_error": "In our tests on ten faces, ionisation energies were on average 0.4 eV off in HSE06 and 0.8 in r²SCAN, and up to 1.1 and 1.7 too low (MgO), and seven faces' affinities 0.3 and 0.4 eV off on average, and up to 0.9 and 1.2; the surface energy is untested."}, "notes": ["The band edges given are the crystal's own.", "The surface stress is rough: in our test on one face of a metal, it went from 0.8 to 1.9 N/m with the mesh and the thickness.", "The cut isn't flat, but goes round some atoms.", "The cut breaks 7.4 Rh–S (2.47 Å), 3.7 Bi–Rh (2.68 Å) and 3.7 Bi–S (2.64 Å) bonds per nm², for the two new faces together.", "The slab is bare and stoichiometric. A learned potential (PET-OMat) chose its cut and starting positions, from which r²SCAN relaxed it, with its middle held. A reconstruction may have been missed.", "The remaining notes are on the crystal's structure and ground state.", "Without spin–orbit coupling, the gap in r²SCAN of a compound of Pb, Bi or Po can be far wider than the real one, as it is in PbTe and Bi₂Te₃.", "With spin–orbit coupling a gap in r²SCAN is usually too narrow, so it needn't be nearer the real one than the gap without."], "caution": "Some of these results are doubtful; see the notes after them.", "structure": {"cell": {"a": 6.183}, "sites": [["Bi", "4a", 0.3723, 0.3723, 0.3723], ["Rh", "4a", 0.0205, 0.0205, 0.0205], ["S", "4a", 0.6185, 0.6185, 0.6185]], "relaxed_in": "r²SCAN", "starting_structure": "a calculated one from the Materials Project", "slab": {"atoms": 60, "thickness_A": 21.9, "surface_cell": {"a": 6.18, "b": 8.74, "gamma": 90.0}}}, "values": {"surface_energy_J_per_m2": 1.05, "ionisation_energy_eV": 4.99, "electron_affinity_eV": 4.39, "ionisation_energy_hse06_eV": 5.14, "electron_affinity_hse06_eV": 4.2, "work_function_eV": 4.9, "gap_at_face_eV": 0.0, "tensile_surface_stress_averaged_over_directions_N_per_m": 0.8, "outer_atoms_move_out_from_slab_middle_A": {"S": -0.24}}, "ground_state": {"method": "r²SCAN", "program": "dft", "energy_above_hull_meV_per_atom": 0, "magnetic_order": "none"}, "notes_on_the_results": {"notes": ["The face has states of its own at the Fermi level. Moments or a larger reconstruction could open a gap and lower the energy.", "The band edges in HSE06 rest on its gap for the crystal, of 0.94 eV. In our tests on eight semiconductors of Ru or Ir, HSE06's gaps were 0.3 eV wider than measured on average, and r²SCAN's were the nearer in six.", "HSE06 was run on a mesh that is coarse for a slab with no gap, so its band edges are less sure.", "The values leave out spin–orbit coupling, which takes the crystal's gap from 0.59 to 0.45 eV, and can move both band edges."]}, "run_times": {"this_property": ["The learned potential PET-OMat, first guess at the structure, which DFT may not use (12 atoms): 9 s on 4 vCPUs (AMD EPYC).", "The learned potential PET-OMat, screening and relaxations of candidate slabs, 3 runs (at most 128 atoms): from 49 s (1 face) to 4.0 min (7 faces) on 16 vCPUs, summing to 5.8 min.", "r²SCAN relaxation in a fixed cell, 8 runs (cell with vacuum): from 23 s (24 atoms, 16 k-points, 5 steps) to 2.7 min (60 atoms, 30 k-points, 7 steps) on 16 vCPUs (AMD EPYC), summing to 9.4 min.", "r²SCAN single point, 10 runs: from 13 s (24 atoms, 25 k-points, cell with vacuum) to 2.5 min (72 atoms, 36 k-points, cell with vacuum) on 16 vCPUs (AMD EPYC), summing to 9.2 min.", "r²SCAN single point, 2 runs: 20 s (12 atoms, 150 k-points) and 22 s (24 atoms, 9 k-points, cell with vacuum) on 4 vCPUs (AMD EPYC).", "r²SCAN single point with band energies, 2 runs (cell with vacuum): 45 s (36 atoms, 25 k-points, bands at 16 k-points) and 3.5 min (72 atoms, 36 k-points, bands at 14 k-points) on 16 vCPUs (AMD EPYC).", "r²SCAN single point with band energies, 2 runs (12 atoms, bands at 1 k-point): 9 s (54 k-points) and 10 s (5×5×5 k-mesh) on 4 vCPUs (AMD EPYC).", "HSE06 single point with band energies (12 atoms, 54 k-points, bands at 4 k-points): 32 s on 16 vCPUs (AMD EPYC).", "HSE06 single point (12 atoms, 54 k-points): 32 s on 16 vCPUs (AMD EPYC).", "HSE06 single point, 3 runs (cell with vacuum): from 45 s (24 atoms, 9 k-points) to 6.1 min (48 atoms, 8 k-points) on 16 vCPUs (AMD EPYC), summing to 9.8 min.", "Together these used 11 vCPU-hours.", "These runs were for 3 cuts of its faces together."]}}